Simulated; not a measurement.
{"subject": "Diffusion of one Al adatom on Ir(100)", "series": ["Adatoms on Ir(100), in which the adatom changes", "Al adatoms on metals' fcc (100) faces, in which the substrate's metal changes"], "substrate": "The cell has Ir₈₀ and one adatom, in 10.84 × 10.84 Å at 90°, and is 23.2 Å high. It was cut from the fcc crystal (a = 3.834 Å in r²SCAN+rVV10), with close-packed rows along x, and its lowest 32 atoms are held. The clean slab was relaxed in each semilocal method, also from one random shake, which found nothing lower by over 0.02 eV. No other reconstruction was tried, whatever the real face does.", "method": {"r²SCAN+rVV10": "Plane-wave PAW in the DFT code, with a cutoff of 570 eV (the middle of a smooth one), 3 × 3 k-points centred on Γ, Gaussian smearing of 0.15 eV extrapolated to zero, and a dipole correction. Sites and saddles were run without spin, unless a test of each found a lower magnetic state. Each site and saddle is converged to 0.03 eV/Å on DFT's own forces, and each saddle's DFT curvature along its path is negative or nearly zero, unless a doubt says otherwise. Forces had an SCF tolerance of 1e-6 eV an atom, which is looser than the default. Each energy had the default, and the program's search for lower electronic states.", "PBEsol": "Converged in the same way at its own lattice constant (-0.1%), with a cutoff of 420 eV. Its points began at r²SCAN+rVV10's, and it had no search of its own for other sites or paths.", "RPBE": "Converged in the same way at its own lattice constant (+1.4%), with a cutoff of 420 eV. Its points began at r²SCAN+rVV10's, and it had no search of its own for other sites or paths.", "search": "The learned potential PET-MAD-S v1.6.0 and then PET-OMAD-S v1.0.0, corrected to this case's 16 r²SCAN+rVV10 points, proposed the structures. From 5 unlike places it found 1 site and traced 1 path between sites, and 2 exchanges with one surface atom, of which DFT followed the lowest if it came within about 0.6 eV of the hops. Every energy here is DFT's, but which sites a saddle joins, and the stability of each point in other directions, rest on that corrected potential.", "left_out": "The energies have no zero-point or thermal part, and no spin–orbit coupling. The cell is neutral, and the surface has no defects but those named."}, "known_errors": ["Against 87 measured barriers on flat faces, mostly of metals, r²SCAN+rVV10's median error is 26% (0.08 eV), more often too high than too low, which misses our mark of 20%. Between cases that share an adatom or a substrate and differ by over 0.1 eV, it has the right order in 169 of 186 pairs, with a mean error of 47% of the mean difference. The measurements have errors too, and those of different laboratories sometimes differ severalfold. On the 67 that all three have, the median errors are 25% in r²SCAN+rVV10, 26% in PBEsol and 19% in RPBE.", "Against 26 measured adsorption energies of metal atoms, nearly all on metals, r²SCAN+rVV10's median error is 26% (0.53 eV; always guessing the measured median gives 15%), and it binds too strongly in 21. That misses our mark of 10%.", "A harder search from other starts, begun on another potential, was made for 24 random cases of this sort. It changed none of 31 barriers by over 0.03 eV, and 2 more had a value in only one of the searches. Rearranged structures are only met by chance, and it met one over 0.1 eV below the usual search's lowest in 1 of those cases. In one its lowest site was 1.6 eV (20%) higher.", "In 15 random cases on flat metals, two more layers with a finer k-mesh and more vacuum changed barriers by a mean of 0.01 eV (2% of their mean size) and at most 0.03 eV, and adsorption energies by a mean of 0.04 eV (1% or less of their mean size) and at most 0.14 eV. In 1 case the larger cell gave no barrier. In one more the two cells' lowest sites were unlike structures, 2.8 eV apart.", "In 11 random cases on flat metals, a wider cell changed barriers by a mean of 0.01 eV (3% of their mean size) and at most 0.07 eV, and adsorption energies by a mean of 0.04 eV (1% of their mean size) and at most 0.11 eV. In one more the two cells' lowest sites were unlike structures, 1.1 eV apart."], "meanings": "An adsorption energy is from the clean slab and the free atom, and is negative where the atom binds. A barrier for hopping is the highest saddle on the lowest route that was found from the adatom's lowest site to a copy of it, less that site's energy. A structure counts as rearranged, and not as a site, if an atom of the slab has left its place, or if the adatom lies over 2 Å below where it would touch the slab from above (by covalent radii). In an exchange the adatom takes a surface atom's place, and that atom becomes the adatom. Its barrier also counts from the lowest site.", "energies_eV": {"barrier for hopping, in the easiest direction": {"r²SCAN+rVV10": 1.185, "PBEsol": 1.137, "RPBE": 1.049}, "barrier for exchange with a surface atom": {"r²SCAN+rVV10": 1.55, "PBEsol": 1.678, "RPBE": 1.312}, "adsorption energy": {"r²SCAN+rVV10": -6.005, "PBEsol": -5.888, "RPBE": -5.026}, "energy after an exchange, from the adatom's lowest site": {"r²SCAN+rVV10": 0.974}}, "agreement_between_methods": ["The barrier for hopping spans 0.136 eV among these 3 methods, or 12% of their mean size.", "The adsorption energy spans 0.979 eV among these 3 methods, or 17% of their mean size.", "Of the easiest hop and exchange, the easiest hop is lower in r²SCAN+rVV10, PBEsol and RPBE.", "They agree on the sign of each energy that more than one of them gives."], "rates_per_second": {"about": "At 25, 100, 250 and 400 °C, for crossing one copy of that saddle from the site that its barrier counts from, by transition-state theory with no tunnelling or recrossing. Every method takes r²SCAN+rVV10's prefactors, which treat the adatom alone, on a held slab, as a quantum harmonic oscillator. The prefactors haven't been checked against measurements, and an error of 0.1 eV in a barrier changes a rate 49-fold at 25 °C and 5.6-fold at 400 °C.", "hopping, in the easiest direction": {"prefactor": "9.6e12, 9.4e12, 9.1e12, 9.0e12 (from vibrations of 7.6, 7.6 and 9.5 THz at the site, and 6.4 and 9.6 THz across the saddle)", "r²SCAN+rVV10": "9.0e-8, 9.3e-4, 3.5e1, 1.2e4", "PBEsol": "5.8e-7, 4.1e-3, 1.0e2, 2.8e4", "RPBE": "1.8e-5, 6.4e-2, 7.2e2, 1.3e5", "fastest_over_slowest": "2.0e2, 69, 20, 10"}, "exchange with a surface atom": {"prefactor": "9.6e12, 9.4e12, 9.1e12, 9.0e12 (assumed to be that for hopping in the easiest direction, so these rates may be tenfold off or more)", "r²SCAN+rVV10": "6.1e-14, 1.1e-8, 1.1e-2, 2.2e1", "PBEsol": "4.2e-16, 2.0e-10, 6.2e-4, 2.5e0", "RPBE": "6.4e-10, 1.8e-5, 2.1e0, 1.4e3", "fastest_over_slowest": "1.5e6, 8.8e4, 3.4e3, 5.5e2"}}, "routes_in_r²SCAN+rVV10": {"barrier for hopping, in the easiest direction": "Routes of this height span the whole plane. On the corrected potential one of them has 1 move, of 2.7 Å, and advances by (0.0, 2.7) Å.", "barrier for exchange with a surface atom": "On the corrected potential the Ir atom that is pushed out ends 3.7 Å from where the adatom was."}, "sites_and_saddles_in_r²SCAN+rVV10": {"lowest site": {"place": "a fourfold hollow", "nearest_neighbours_A": "4 Ir at 2.48", "height_over_the_clean_slab's_outermost_atom_A": 1.56, "most_displaced_atom_of_the_slab": "Ir, by 0.06 Å", "adatom's_Bader_charge_e": 1.68, "adatom's_Hirshfeld_moment_muB": 0.0, "change_in_the_work_function_eV": -0.42, "atoms_around_the_adatom_A": "Al 0.00 0.00 0.00; Ir 1.39 1.39 -1.52; Ir -1.39 1.39 -1.52; Ir 1.39 -1.39 -1.52; Ir -1.39 -1.39 -1.52; Ir 0.00 0.00 -3.34"}, "saddle of the hop": {"energy_over_the_lowest_site_eV": 1.185, "place": "a bridge", "nearest_neighbours_A": "2 Ir at 2.39", "height_over_the_clean_slab's_outermost_atom_A": 1.98, "most_displaced_atom_of_the_slab": "Ir, by 0.04 Å", "adatom's_Bader_charge_e": 1.31, "adatom's_Hirshfeld_moment_muB": 0.25, "cell's_moment_muB": 0.41, "change_in_the_work_function_eV": -0.48, "adatom's_rough_share_of_the_motion_along_the_path": 0.98, "atoms_around_the_adatom_A": "Al 0.00 0.00 0.00; Ir -1.39 0.00 -1.95; Ir 1.39 0.00 -1.95; Ir -1.36 -2.72 -1.96; Ir 1.36 -2.72 -1.96; Ir -1.36 2.72 -1.96; Ir 1.36 2.72 -1.96; Ir 0.00 -1.36 -3.77; Ir 0.00 1.36 -3.77"}, "saddle of the exchange": {"energy_over_the_lowest_site_eV": 1.55, "nearest_neighbours_A": "2 Ir at 2.41, 1 Ir at 2.46, 1 Ir at 2.63", "height_over_the_clean_slab's_outermost_atom_A": 1.31, "most_displaced_atom_of_the_slab": "Ir, by 1.45 Å, with its neighbours 2 Ir at 2.43, 1 Al at 2.46 Å", "adatom's_Bader_charge_e": 1.82, "adatom's_Hirshfeld_moment_muB": 0.02, "cell's_moment_muB": 0.88, "change_in_the_work_function_eV": -0.29, "adatom's_rough_share_of_the_motion_along_the_path": 0.2, "atoms_around_the_adatom_A": "Al 0.00 0.00 0.00; Ir -1.13 1.70 -1.28; Ir 1.70 -1.13 -1.28; Ir -1.73 -1.73 -0.21; Ir 1.63 1.63 -1.27; Ir 0.27 0.27 -3.06; Ir -2.42 0.30 -3.11; Ir 0.30 -2.42 -3.11; Ir -1.04 -3.80 -1.29; Ir -3.80 -1.04 -1.29"}, "end of the exchange": {"energy_over_the_lowest_site_eV": 0.974, "nearest_neighbours_A": "1 Ir at 2.42, 2 Ir at 2.63, 1 Ir at 2.64, 2 Ir at 2.72, 2 Ir at 2.88", "height_over_the_clean_slab's_outermost_atom_A": 0.19, "most_displaced_atom_of_the_slab": "Ir, by 2.38 Å, with its neighbours 1 Al at 2.42, 2 Ir at 2.48, 1 Ir at 2.62 Å", "place": "in the place of the atom that it pushed out", "adatom's_Bader_charge_e": 2.09, "adatom's_Hirshfeld_moment_muB": 0.0, "change_in_the_work_function_eV": -0.35, "atoms_around_the_adatom_A": "Al 0.00 0.00 0.00; Ir -1.39 -1.39 1.42; Ir -0.12 2.63 -0.18; Ir 2.63 -0.12 -0.18; Ir 1.23 1.22 -1.99; Ir -1.48 1.19 -1.94; Ir 1.19 -1.48 -1.94; Ir -2.88 -0.15 -0.12; Ir -0.15 -2.88 -0.12; Ir -1.49 -1.49 -2.01; Ir 2.58 2.58 -0.19; Ir -2.85 2.58 -0.19; Ir 2.58 -2.85 -0.19; Ir -0.14 -0.14 -3.92; Ir -2.87 -2.87 -0.16"}}, "clean_surface": {"work_function_eV": {"r²SCAN+rVV10": 5.73, "PBEsol": 5.68, "RPBE": 5.4}, "top_layer's_d_band_centre_from_the_Fermi_level_eV": {"r²SCAN+rVV10": {"Ir": -2.19}}}, "free_atom": {"moment_muB": {"r²SCAN+rVV10": 1.0, "PBEsol": 1.0, "RPBE": 1.0}}, "run_times": ["r²SCAN+rVV10 relaxation of a bulk metal in the DFT code (1 atoms): 12 s on 8 vCPUs (AMD EPYC).", "r²SCAN+rVV10 relaxation of a clean slab (80 atoms): 676 s on 16 vCPUs (AMD EPYC).", "search for sites and paths on the learned potential PET-MAD-S v1.6.0 (81 atoms): 99 s on 8 vCPUs (Intel Xeon).", "r²SCAN+rVV10 single points that steer the search in the DFT code, 2 runs (81 atoms): 10 to 21 s each on one H100.", "search for sites and paths on the learned potential PET-OMAD-S v1.0.0, corrected to the DFT points so far, 2 runs (81 atoms): 111 to 147 s each on 8 vCPUs (AMD EPYC, Intel Xeon).", "r²SCAN+rVV10 points that settle a minimum, and its search for lower states, in the DFT code, 2 runs (81 atoms): 49 to 75 s each on one H100.", "r²SCAN+rVV10 points that settle a saddle, and its search for lower states, in the DFT code, 2 runs (81 atoms): 83 to 152 s each on one H100.", "r²SCAN+rVV10 single point of a clean slab, with the search for lower states, in the DFT code (80 atoms): 773 s on 16 vCPUs (AMD EPYC).", "r²SCAN+rVV10 states of a free atom in the DFT code (1 atoms): 332 s on 8 vCPUs (AMD EPYC).", "r²SCAN+rVV10 single points for the adatom's vibrations in the DFT code, 2 runs (81 atoms): 32 to 63 s each on one H100.", "PBEsol relaxation of a bulk metal in the DFT code (1 atoms): 8 s on 8 vCPUs (AMD EPYC).", "PBEsol relaxation of a clean slab, 2 runs (80 atoms): 42 to 250 s each on 16 vCPUs (AMD EPYC).", "PBEsol single point of a clean slab, with the search for lower states, in the DFT code (80 atoms): 277 s on 16 vCPUs (AMD EPYC).", "PBEsol states of a free atom in the DFT code (1 atoms): 65 s on 8 vCPUs (AMD EPYC).", "PBEsol points that settle a minimum, and its search for lower states, in the DFT code (81 atoms): 26 s on one H100.", "PBEsol points that settle a saddle, and its search for lower states, in the DFT code, 2 runs (81 atoms): 30 to 34 s each on one H100.", "RPBE relaxation of a bulk metal in the DFT code (1 atoms): 9 s on 8 vCPUs (AMD EPYC).", "RPBE relaxation of a clean slab, 2 runs (80 atoms): 30 to 284 s each on 16 vCPUs (AMD EPYC).", "RPBE single point of a clean slab, with the search for lower states, in the DFT code (80 atoms): 300 s on 16 vCPUs (AMD EPYC).", "RPBE states of a free atom in the DFT code (1 atoms): 41 s on 8 vCPUs (AMD EPYC).", "RPBE points that settle a minimum, and its search for lower states, in the DFT code (81 atoms): 24 s on one H100.", "RPBE points that settle a saddle, and its search for lower states, in the DFT code, 2 runs (81 atoms): 30 to 32 s each on one H100."]}